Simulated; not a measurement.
{"formula": "Pb4Zr3TiO12", "space_group": "Pm", "property": "point defect", "of": {"defect": "O vacancy", "site": ["O", "1b", 0.1089, 0.5, 0.4264]}, "method": {"name": "r²SCAN supercell at one k-point, searched from several starting structures in PBEsol, corrected for its size, and set against HSE06's band edges", "program": "VASP 6.6.1, with our DFT code for the band edges and the permittivity, and pydefect 0.10.1 for the correction", "known_error": "Seven anion vacancies' levels were 0.6 eV from measured ones on average; formation energies were 0.5 eV off for Schottky and Frenkel pairs, nearly all in halides, and a like calculation of neutral oxygen vacancies was 0.8 eV off."}, "notes": ["In such a compound of Pb and Ti, HSE06's gap may be too wide as well as too narrow, and the levels' depths err with it. The edges' error also passes into the formation energies of charged states, and of those with a shallow or localised carrier.", "The remaining notes are on the crystal's structure and ground state.", "In a wide-gap oxide of Ti, V, Nb, Ta, Mo or W, the gap in r²SCAN is typically 0 to 15% below the measured edge of absorption, by our tests.", "With spin–orbit coupling a gap in r²SCAN is usually too narrow, so it needn't be nearer the real one than the gap without."], "caution": "Some of these results are doubtful; see the notes after them.", "values": {"host_band_gap_eV": 3.93, "stable_charges": [2, 0], "further_charges_may_be_stable": true, "transition_levels": [{"charges": "+2/0", "above_valence_band_eV": 3.02, "below_conduction_band_eV": 0.92}], "formation_energy_with_fermi_level_at_valence_band_top_eV": {"+2": -3.52, "0": 2.51}, "formation_energy_with_fermi_level_in_mid_gap_eV": 0.41, "growth_for_these_energies": {"favours_the_defect": "most", "chemical_potentials_from_elements_at_0_K_eV": {"O": -2.5}, "in_equilibrium_with": ["the phases into which the crystal would decompose, in its place", "elemental Pb", "solid PbO from the Materials Project"]}, "opposite_growth": {"chemical_potentials_from_elements_at_0_K_eV": {"O": -1.1}, "in_equilibrium_with": ["the phases into which the crystal would decompose, in its place", "O₂ gas at 1000 K and 1 bar"], "adds_to_formation_energy_eV": 1.4}}, "structure": {"cell": {"a": 4.212, "b": 11.591, "c": 5.823, "beta": 91.01}, "sites": [["Pb", "1a", 0, 0, 0], ["Pb", "1b", -0.0028, 0.5, -0.0048], ["Pb", "2c", 0.9923, 0.2619, 0.4875], ["Zr", "1a", 0.5539, 0, 0.4537], ["Zr", "2c", 0.552, 0.2543, 0.9497], ["Ti", "1b", 0.532, 0.5, 0.451], ["O", "1a", 0.0767, 0, 0.4091], ["O", "1b", 0.1089, 0.5, 0.4264], ["O", "2c", 0.0753, 0.2604, 0.916], ["O", "2c", 0.6038, 0.1205, 0.1707], ["O", "2c", 0.6057, 0.3793, 0.6688], ["O", "2c", 0.6053, 0.1352, 0.6739], ["O", "2c", 0.6121, 0.3836, 0.1927]], "relaxed_in": "r²SCAN", "starting_structure": "a calculated one from the Materials Project"}, "ground_state": {"method": "r²SCAN", "program": "our DFT code", "energy_above_hull_meV_per_atom": 31, "magnetic_order": "none"}, "notes_on_the_results": {"notes": ["The perfect crystal gains by a distortion that a defect or a carrier set off in another calculation, so it is probably unstable at 0 K, and these numbers are for the undistorted form.", "Charges from +2 to 0 were calculated, in a supercell of 80 atoms whose images lie 10.2 Å apart. There, at one mean-value k-point, away from Γ, VASP relaxed seven defect structures with PBEsol, and then, with r²SCAN, the best at each charge that the defect held. A relaxation stops, often at its first step in the second functional, once it is predicted to gain under 4 meV more in the first or 8 meV in the second, and that gain is counted. One that runs out of steps may have up to 50 meV left. The size correction (after Kumagai and Oba) uses a static permittivity of 24 to 93 by axis. Of three sites it is on the one that is lowest at a charge of +2, by 0.56 and 0.69 eV in PBEsol. Its other charges were started only there, and on another site its levels may differ. Of the seven sites that O has, only three were calculated.", "Aligned by the mean electrostatic potential, HSE06's valence-band top lies 0.44 eV below r²SCAN's, and its conduction-band bottom 0.23 eV above r²SCAN's, whose gap is 3.27 eV with the supercell's settings. These values leave out spin–orbit coupling, which narrows the ground state's gap by 0.21 eV. Unless it is said below, a deep level stays put while those edges move, so its depth changes by that edge's shift.", "The level (+2/0) takes more than one electron at once, but there the charge +1 lies 0.06 eV higher with its electron self-trapped (and its self-interaction taken out), so near that a negative U isn't shown.", "At a charge of +2, its nearest Ti (at first 1.79 Å away) moves about 0.6 Å outwards. At a charge of 0, its nearest Ti (at first 1.79 Å away) moves about 0.4 Å outwards.", "These energies put the crystal 31 meV per atom above its competing phases of other formulas, so it is taken as level with them, which narrows the chemical potentials' range or fixes them.", "The following capture's numbers are only for information, and aren't settled, since one of its two states is never stable. At a charge of +1 the defect can capture a hole from the valence-band top, which frees 3.07 eV. The atoms then move, by 3.2 amu^½ Å in mass-weighted distance, and give 0.77 eV to phonons, so the emission peaks at 2.30 eV. Of that relaxation, 0.29 eV is the correction for the cell's size, mostly for the ions' polarisation beyond it. The motion and its forces are only those within the cell. By the forces that set off that motion, the phonons' mean energy is 77 meV, and so the Huang–Rhys factor is 10.0. That makes the band 0.57 eV wide at half its height in the cold, and 0.60 eV at 300 K. The two states' parabolas cross 1.7 eV up, which is the classical barrier to capture without light. Any error in HSE06's gap passes into these energies. This capture is at the level (+2/+1), 3.07 eV above the valence-band top and 0.86 eV below the conduction-band bottom. That isn't among the levels above, since the state at a charge of +1 misses being stable by 0.06 eV where it comes nearest. In that state the electron traps itself. 70% of its orbital is on one Ti, with 17% on another Ti nearby. The first Ti's 5 bonds to O, of 1.83 to 1.98 Å, change by between −0.02 and +0.12 Å.", "No run was made at a negative charge, since the search stops where PBEsol shows no level of the defect's own for more electrons, so such a state isn't ruled out.", "With the Fermi level at the valence-band top, the formation energy is −0.45 eV at a charge of +1. By these runs that charge is never stable.", "O₂ is taken as no richer than at 1000 K and 1 bar, and all else is at 0 K. With the Fermi level less than 1.76 eV above the valence-band top its energy is below zero, so it would form until it had pushed the Fermi level back."]}, "run_times": {"this_property": ["Our DFT code, r²SCAN single point (20 atoms, 40 k-points): 25 s on 4 vCPUs (Intel Xeon Platinum 8488C).", "Our DFT code, HSE06 single point with band energies (20 atoms, 20 k-points, bands at 5 k-points): 2.1 min on 16 vCPUs (AMD EPYC).", "Our DFT code, r²SCAN single point with band energies (20 atoms, 64 k-points, bands at 4 k-points): 33 s on 4 vCPUs (Intel Xeon Platinum 8488C).", "Our DFT code, r²SCAN DFPT Γ-point phonons, permittivity and Born charges with their ground state (20 atoms, 40 k-points, further k-points of its own for the field's response): 7 s on one H100 GPU.", "Our DFT code, r²SCAN DFPT Γ-point phonons with their ground state (20 atoms, 150 k-points): 8 s on one H100 GPU.", "pydefect, finite-size charge corrections, 14 runs: 2 to 4 s each on 4 vCPUs (AMD EPYC), summing to 42 s.", "Its runs, timed or not, include those on the perfect crystal, and any on an element, but not those behind its hull of competing phases."]}}